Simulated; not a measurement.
{"formula": "NdAlO3", "space_group": "Pm-3m", "property": "band gap under pressure", "method": {"name": "r²SCAN, from cells of slightly less and more volume with the shape and atoms relaxed, at 0 K", "program": "our DFT code", "known_error": "In our tests of r²SCAN on nine mostly stiff crystals without moments, the gap's dE/d ln V was on average 1.0 eV from the measured one and its dE/dP 7 meV per GPa, though a soft crystal's error per GPa can be many times that; none of those tests used our PAW files with 4f in the core."}, "notes": ["With 4f held in the core, the band edges are those of the other electrons, and the real crystal may have a 4f level between them.", "The remaining notes are on the crystal's structure and ground state.", "A real form can lie above another if it is made at high pressure or temperature. DFT can also misrank two forms, as r²SCAN puts rutile above anatase, and hcp Co above bcc.", "Nd is calculated as trivalent, with its 4f electrons held in the core, so their moment and levels are left out. Its PAW file is pslibrary's, regenerated with an added f projector that was set by agreement with VASP.", "The gap in r²SCAN is usually too narrow, but the 4f levels that are left out, above all Pr's and Tb's, can really lie inside a wide gap, and make the real one narrower still."], "caution": "Some of these results are doubtful; see the notes after them.", "structure": {"cell": {"a": 3.746}, "sites": [["Nd", "1a", 0, 0, 0], ["Al", "1b", 0.5, 0.5, 0.5], ["O", "3c", 0, 0.5, 0.5]], "relaxed_in": "r²SCAN", "starting_structure": "a calculated one from the Materials Project"}, "values": {"gap_slope_with_pressure_meV_per_GPa": 6.3, "gap_slope_with_log_volume_eV": -1.38, "least_direct_gap_slope_with_log_volume_eV": -0.93, "hydrostatic_bulk_modulus_GPa": 219}, "ground_state": {"method": "r²SCAN", "program": "our DFT code", "energy_above_hull_meV_per_atom": 21, "band_gap_eV": 3.39, "magnetic_order_without_4f_moments": "none"}, "notes_on_the_results": {"notes": ["With 2% less and more volume (steps of 0.02 in ln V), and the shape and atoms relaxed, the pressure changes by +4.57 and −4.20 GPa, which is a bulk modulus of 219 GPa.", "The r²SCAN gap changes by +27 meV when squeezed and by −28 meV when stretched, so dE/d ln V is −1.38 eV and dE/dP is 6.3 meV per GPa.", "The least direct gap changes by +18 meV when squeezed and by −20 meV when stretched, so its dE/d ln V is −0.93 eV and its dE/dP is 4.2 meV per GPa.", "A slope of under 1 eV in the volume is within the method's error, so even its sign is unsure.", "The remaining notes are on the crystal's structure and ground state.", "The crystal lies 21 meV per atom above another structure of this formula, one from the Materials Project in space group R-3c."]}, "run_times": {"this_property": ["Our DFT code, r²SCAN relaxation in a fixed cell, 3 runs (5 atoms, 686 k-points, 1 step): 4 s each on 4 vCPUs (AMD EPYC), summing to 12 s.", "Our DFT code, r²SCAN single point with band energies, 3 runs (5 atoms, 256 k-points, bands at 36 k-points): 3 to 5 s each on 4 vCPUs, summing to 13 s.", "Together these used 1.7 vCPU-minutes."]}}